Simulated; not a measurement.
{"formula": "Mg3NiIr2", "space_group": "Cmmm", "property": "electric field gradients and quadrupole couplings", "method": {"name": "r²SCAN", "program": "our DFT code", "known_error": "These runs use our DFT code's usual PAW data, as the ground state did."}, "notes": ["The gradients are for atoms at rest. Vzz is the tensor's principal value of largest size. A coupling is the size of eQVzz/h, for the isotope's tabulated quadrupole moment Q (Stone, IAEA, INDC(NDS)-0833, 2021). A site's number counts its element's sites in the structure's order.", "Spin–orbit coupling is left out, which can move the gradients at and beside Ir. In our tests it moved some heavy elements' by next to nothing, and Bi's in Bi₂Se₃ by over half.", "The gradients are those of the magnetic state, whose order, uneven filling of the orbitals or slight distortion can give a site a gradient or an asymmetry that the structure's symmetry forbids. Where it makes a site's atoms differ, the largest is given. An NQR line leaves out the hyperfine field of that order, which would split it."], "caution": "Some of these results are doubtful; see the notes after them.", "structure": {"cell": {"a": 4.299, "b": 12.917, "c": 3.13}, "sites": [["Mg", "2a", 0, 0, 0], ["Mg", "4i", 0, 0.3329, 0], ["Ni", "2c", 0.5, 0, 0.5], ["Ir", "4j", 0, 0.1631, 0.5]], "relaxed_in": "r²SCAN", "starting_structure": "a calculated one from the Alexandria database"}, "values": {"sites": {"Mg1": {"Vzz_1e21_V_per_m2": 1.59, "asymmetry": 0.51, "isotope": "25Mg", "quadrupole_coupling_size_MHz": 7.65, "highest_NQR_line_MHz": 2.2}, "Mg2": {"Vzz_1e21_V_per_m2": 0.75, "asymmetry": 0.84, "isotope": "25Mg", "quadrupole_coupling_size_MHz": 3.59, "highest_NQR_line_MHz": 0.975}, "Ni": {"Vzz_1e21_V_per_m2": 1.18, "asymmetry": 0.42, "isotope": "61Ni", "quadrupole_coupling_size_MHz": 4.63, "highest_NQR_line_MHz": 2.38}, "Ir": {"Vzz_1e21_V_per_m2": -3.98, "asymmetry": 0.17, "Vzz_axis": "along c", "isotope": "191Ir", "quadrupole_coupling_size_MHz": 78.6, "highest_NQR_line_MHz": 39.5}}}, "ground_state": {"method": "r²SCAN", "program": "our DFT code", "energy_above_hull_meV_per_atom": 81, "magnetic_order": "antiferromagnetic"}, "notes_on_the_results": {"notes": ["By Löwdin's projections in our DFT code, Ir's d orbitals hold 8.65 electrons, and dxy + dx²−y² − (dxz + dyz)/2 − dz² is +0.03, with z along the axis of Vzz. These counts move charge from anions to cations, so they compare only between sites with like neighbours, and to about 0.03 electron. A positive imbalance makes Vzz more positive, but uneven p orbitals, which aren't counted, often outweigh it.", "The gradient at Ir is less sure than the known error says.", "The gradient at Ni is less sure than the known error says. In our repeats of gradients over 0.3 × 10²¹ V/m² that passed our other checks, our DFT code's and VASP's sizes differed by over a quarter at 17 of 48 sites of Ni, against 4% of the sites of most other elements.", "At Mg1, Mg2 and Ni, a coarser mesh of k-points may change the gradient by up to a quarter, or by 0.04 × 10²¹ V/m² where it is small.", "Where the asymmetry is near 1, Vzz's sign and axis say little.", "The remaining notes are on the crystal's structure and ground state.", "DFT often gives a metal weak moments that the real one lacks, so this one's may not be real."]}, "run_times": {"this_property": ["Our DFT code, r²SCAN single point with electric field gradients (12 atoms, 1,056 k-points, spin-polarised): 66 s on 16 vCPUs (Intel Xeon).", "Our DFT code, r²SCAN single point with electric field gradients on a coarser k-mesh as a check (12 atoms, 504 k-points, spin-polarised): 65 s on 4 vCPUs (Intel Xeon).", "Our DFT code, r²SCAN single point (12 atoms, 480 k-points, spin-polarised): 19 s on 16 vCPUs (AMD EPYC).", "Together these used 27 vCPU-minutes."]}}